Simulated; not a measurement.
{"formula": "La5PdSe4", "space_group": "I4/mmm", "property": "electric field gradients and quadrupole couplings", "method": {"name": "r²SCAN+rVV10", "program": "dft", "known_error": "In our tests on 74 crystals, 83 quadrupole couplings of various elements lay typically 10% from the measured ones, and within 25% four times in five, though small ones can be far off."}, "notes": ["The gradients are for atoms at rest. Vzz is the tensor's principal value of largest size. A coupling is the size of eQVzz/h, for the isotope's tabulated quadrupole moment Q (Stone, IAEA, INDC(NDS)-0833, 2021). A site's number counts its element's sites in the structure's order."], "caution": "Some of these results are doubtful; see the notes after them.", "values": {"sites": {"La1": {"Vzz_1e21_V_per_m2": -0.47, "asymmetry": 0.0, "Vzz_axis": "along c (towards a neighbouring Se)", "isotope": "139La", "quadrupole_coupling_size_MHz": 2.32, "highest_NQR_line_MHz": 0.497}, "La2": {"Vzz_1e21_V_per_m2": -0.66, "asymmetry": 0.0, "Vzz_axis": "along c (towards a neighbouring Se)", "isotope": "139La", "quadrupole_coupling_size_MHz": 3.3, "highest_NQR_line_MHz": 0.708}, "La3": {"Vzz_1e21_V_per_m2": 0.4, "asymmetry": 0.0, "Vzz_axis": "along c (along its bonds to Pd and Se)", "isotope": "139La", "quadrupole_coupling_size_MHz": 1.99, "highest_NQR_line_MHz": 0.427}, "Pd": {"Vzz_1e21_V_per_m2": null}, "Se1": {"Vzz_1e21_V_per_m2": -1.01, "asymmetry": 0.0}, "Se2": {"Vzz_1e21_V_per_m2": 0.54, "asymmetry": 0.0}}}, "structure": {"cell": {"a": 4.296, "c": 30.424}, "sites": [["La", "2a", 0, 0, 0], ["La", "4e", 0, 0, 0.2009], ["La", "4e", 0, 0, 0.4004], ["Pd", "2b", 0, 0, 0.5], ["Se", "4e", 0, 0, 0.1007], ["Se", "4e", 0, 0, 0.301]], "relaxed_in": "r²SCAN+rVV10", "starting_structure": "a calculated one from the Alexandria database"}, "ground_state": {"method": "r²SCAN+rVV10", "program": "dft", "energy_above_hull_meV_per_atom": 38, "magnetic_order": "none"}, "notes_on_the_results": {"notes": ["In 10²¹ V/m², Vzz comes out as +2.31 (asymmetry 0.00) at Pd. That isn't given as a value, since it's what is left of large parts that cancel, on which our codes have disagreed.", "At La1, a coarser mesh of k-points changes the gradient by 6%.", "At La2, a coarser mesh of k-points changes the gradient by 14%.", "At Se1 and Se2, a coarser mesh of k-points may change the gradient by up to a quarter, or by 0.04 × 10²¹ V/m² where it is small."]}, "run_times": {"this_property": ["r²SCAN+rVV10 single point with electric field gradients, 2 runs (10 atoms): 15 s (675 k-points) and 22 s (1,600 k-points) on 16 vCPUs (AMD EPYC)."]}}